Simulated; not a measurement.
{"formula": "C22H28Cl6O9", "space_group": "R3m", "property": "refractive index and optical absorption", "method": {"name": "r²SCAN+rVV10 by independent particles, moved to HSE06's gap, without excitons, local fields, phonons or spin–orbit coupling", "program": "dft", "known_error": "In our tests on three crystals of molecules or rare-gas atoms the refractive index was 6 to 9% too high, partly because their relaxed cells are denser than the measured ones."}, "notes": ["The onsets rest on HSE06's gap, which is too narrow in such crystals, and leave out excitons, which lower a real edge and so take back much of that error, or reverse it. In our two tests, that gap lay 0.3 and 0.4 eV above the measured edge of absorption.", "Coordinates of k are in the reciprocal axes of the conventional cell.", "The remaining notes are on the crystal's structure and ground state.", "In a crystal of molecules, the gap in r²SCAN+rVV10 was typically 35 to 45% narrower than by G₀W₀ in our tests."], "values": {"refractive_index_at_long_wavelengths": 1.64, "electronic_permittivity": 2.68, "refractive_index_at_589_nm": 1.65, "refractive_index_at_589_nm_by_polarisation": {"across c": 1.67, "along c": 1.63}, "birefringence_at_long_wavelengths": 0.034, "birefringence_at_589_nm": 0.038, "abbe_number": 53, "onset_of_direct_absorption_at_1_per_μm_eV": 5.63, "onset_above_band_gap_eV": 0.07, "onset_of_direct_absorption_at_10_per_μm_eV": 5.96, "direct_absorption_at_589_nm_per_μm": 0, "efficiency_of_an_ideal_solar_cell_0.5_μm_thick_by_direct_absorption_percent": 0.0}, "structure": {"cell": {"a": 18.441, "c": 6.704}, "sites": [["C", "3a", 0, 0, 0], ["C", "9b", 0.1532, 0.8468, 0.7772], ["C", "18c", 0.0327, 0.1866, 0.6062], ["C", "18c", 0.0577, 0.2546, 0.7682], ["C", "18c", 0.0758, 0.2237, 0.4103], ["H", "3a", 0, 0, 0.8384], ["H", "9b", 0.1758, 0.8242, 0.6551], ["H", "18c", 0.023, 0.3508, 0.5133], ["H", "18c", 0.0334, 0.2223, 0.9105], ["H", "18c", 0.0527, 0.2494, 0.2987], ["H", "18c", 0.1858, 0.484, 0.2668], ["O", "9b", 0.0687, 0.9313, 0.668], ["O", "18c", 0.0233, 0.3065, 0.7263], ["Cl", "9b", 0.1851, 0.8149, 1.0003], ["Cl", "9b", 0.2807, 0.7193, 0.7523]], "relaxed_in": "r²SCAN+rVV10", "starting_structure": "a measured one from the Crystallography Open Database"}, "ground_state": {"method": "r²SCAN+rVV10", "program": "dft", "energy_above_hull_meV_per_atom": 286, "magnetic_order": "none"}, "notes_on_the_results": {"notes": ["Every transition is moved up by 1.23 eV, which makes the least direct gap 5.59 eV, as in HSE06. The band gap in HSE06 is 5.56 eV, and without phonons nothing is absorbed between the two.", "The transition across r²SCAN+rVV10's least direct gap, at the zone-boundary point k = (0, 1, 0.5), is weak: its Kane energy 2|p|²/m is 0.02 eV, as a mean over polarisations (0.03 across c and 0.00 along c). That is summed over the 2 transitions within about 0.03 eV of the lowest. The first transition at that point whose mean Kane energy is 1 eV or more lies 1.76 eV higher.", "Some polarisation reaches 1 per μm at 5.61 eV, and at 6.13 eV all of them do, a spread of 0.52 eV. By axis, it is first reached at 5.61 eV across c and 6.13 eV along c. In between, the strongest absorption falls back to 0.21 per μm, at 5.74 eV.", "Up to 13 eV, the mean ε₂, smoothed by 0.1 eV, has 6 peaks, of which the lowest in energy and the most prominent are 1.2 at 6.1 eV, 1.1 at 7.3 eV, 1.4 at 8.8 eV and 4.2 at 11.5 eV.", "The remaining notes are on the crystal's structure and ground state.", "Its volume ends 5% smaller than in the measured structure from which it began. The calculation leaves out thermal and zero-point expansion."]}, "run_times": {"this_property": ["HSE06 single point with band energies (65 atoms, 7 k-points, bands at 7 k-points): 61 s on 16 vCPUs (AMD EPYC).", "r²SCAN+rVV10 single point with independent-particle optics (65 atoms, 32 k-points, 264 bands, k·p interpolation between the k-points): 51 s on 16 vCPUs (AMD EPYC).", "r²SCAN+rVV10 single point with independent-particle optics (65 atoms, 32 k-points, 1 k-point for the optics, 99 empty bands): 37 s on 16 vCPUs (AMD EPYC).", "Together these used 40 vCPU-minutes."]}}